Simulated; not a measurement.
{"fragment": "Ru(acac)(CO)2", "formula": "RuC7H7O4", "abbreviations": {"acac": "acetylacetonate, C5H7O2"}, "face": "Ru(10-15)", "about": "Part of a network of reactions for the thermal atomic layer deposition of Ru on itself. The slab was cut from the crystal at rev-vdW-DF2's lattice (a = 2.711, c = 4.276 Å), and is 7.2 Å thick, with its lowest 50% of atoms held. It has narrow (0001) terraces, between steps of both close-packed sorts. In rev-vdW-DF2's tests of this slab with Cl, CO and an adatom, a finer k-mesh than the energies' moved an energy of adsorption by up to 0.01 eV (0.6%), a wider cell (where the site was the same) by 0.01 eV (0.6%), and more held layers by 0.13 eV (7.0%), where the percentages are of those energies' mean size.", "method": "Plane-wave PAW DFT. rev-vdW-DF2 made the structures and vibrations, from starts that learned potentials proposed, and r²SCAN+rVV10, optB88-vdW and RPBE are single points on those structures. optB88-vdW is close kin to rev-vdW-DF2, so their agreement shows little, and RPBE has no dispersion, so it binds large fragments too weakly. A star marks what is adsorbed. Each fragment is alone in its cell on a clean face, where a film that grows is crowded and rough. Energies are electronic, with no zero-point energy unless they say so. The slab is Ru100, with its lowest 50 atoms held, in a cell of 1.69 nm² by 25 Å, with a dipole correction. Its k-mesh is 2×2 shifted for structures and 2×2 shifted for energies, which are extrapolated from a Gaussian smearing of 0.2 eV. Each energy had a search for lower electronic states. rev-vdW-DF2's also tested for a magnet, and the other methods have spin only where it found one. Free molecules and solids were relaxed in rev-vdW-DF2 too, in cells and meshes of their own, and each method has one cutoff for them and the slab. Atoms count as bonded within 1.22 times the sum of their covalent radii plus 0.1 Å, and hollows of different stacking aren't told apart. Wavenumbers are with the slab held still, so by the reduced mass the stretch of a bond to one of its atoms is too low, by up to about half where that atom is much the lighter.", "search": "The learned potential PET-MAD relaxed 112 starts, which were made by docking it at random sites. It then tried 96 changes to the lowest. Another learned potential relaxed 144 more starts. DFT relaxed 5 of the proposed structures. Its state came from none of those searches' starts, but from a second search or a saddle's descent.", "known_errors": ["Against 9 binding energies of H, O and small molecules on Ru, Rh and Ir, derived from measurements, the mean absolute error was 0.33 eV (29% of the mean size) in rev-vdW-DF2, 0.49 (43%) in r²SCAN+rVV10, 0.33 (29%) in optB88-vdW and 0.29 (25%) in RPBE. In rev-vdW-DF2, all of them were too strong. RPBE's error is mostly that of NH₃ and two alkanes, which it binds too weakly or not at all. In rev-vdW-DF2, 7 differences between them of over 0.2 eV (0.61 on average) were 25% off, and 100% had the right sign. So rev-vdW-DF2 missed our pass mark (0.2 eV and 25%, with differences under 50% off and 85% right in sign). Trends between faces are barely tested. No measured case had a halogen, a precursor or a large ligand, or was on Mo or a compound.", "In all 26 whole reactions that were checked against tabulated enthalpies (of metal halides, carbonyls and RuO₄), all four methods put the way from the gaseous precursor to the film too far uphill, by a mean 1.6 to 1.9 eV a molecule (47% to 57% of the mean size). Their spread doesn't show this error, and how it's shared among the steps is unknown.", "A random 75 early fragments were searched again, about three times as hard and from another seed. In rev-vdW-DF2 that found a state over 0.1 eV lower (3% of a mean formation energy) in 6 of them, by at most 0.8 eV. The larger ones among them had had about 50 to 65 starts on PET-MAD, where later ones have 112."], "first_starts_that_became_something_else_on_PET-MAD": {"Ru(acac)(CO)* + CO*": 7, "Ru(CO)2* + acac*": 1}, "formation_energy_eV": {"reaction": "Ru(solid) + 7 CH4(g) + 4 H2O(g) → Ru(acac)(CO)2* + 14.5 H2(g)", "rev-vdW-DF2": 5.3, "r²SCAN+rVV10": 5.92, "optB88-vdW": 4.96, "RPBE": 8.46, "range": "3.50 eV, 57% of their mean size (0.96 eV without RPBE)", "signs": "agree"}, "in_rev-vdW-DF2": {"bonded": "Ru to 5 Ru; C to 1 Ru (×3); O to 1 Ru (×2)", "bonds_to_the_slab_Å": {"Ru1–Ru(s)": [2.66, 2.66, 2.75, 2.77, 2.78], "C6–Ru(s)": [2.31], "O7–Ru(s)": [1.96], "C8–Ru(s)": [2.21], "O15–Ru(s)": [2.16], "C16–Ru(s)": [2.07]}, "own_bonds_Å": {"C2–C6": 1.51, "C6–O7": 1.35, "C6–C8": 1.45, "C8–C10": 1.42, "C10–C11": 1.49, "Ru1–O15": 2.17, "C10–O15": 1.32, "Ru1–C16": 2.0, "C16–O17": 1.19, "Ru1–C18": 1.88, "C18–O19": 1.16}, "bader_charge_e": -0.94, "bader_charges_e": {"Ru1": 0.48, "C2": 0.02, "C6": 0.52, "O7": -0.99, "C8": -0.12, "C10": 0.65, "C11": 0.0, "O15": -1.09, "C16": 0.7, "O17": -1.09, "C18": 0.85, "O19": -1.12}, "work_function_eV": {"clean": 4.87, "with_it": 4.87}, "d_band_centre_of_the_bonded_atoms_when_clean_eV": -1.42, "largest_move_of_a_slab_atom_Å": 0.15, "wavenumbers_cm-1": "39 54 56 61 73 80 95 112 134 143 160 187 194 225 232 257 301 316 332 361 377 385 400 411 459 462 473 516 587 606 806 846 886 963 984 988 998 1115 1208 1248 1316 1345 1346 1395 1405 1415 1419 1452 1753 1909 2910 2916 2966 2990 3022 3045 3068", "poses_and_their_eV_above_it_on_the_structures_mesh": [["Ru to 5 Ru; C to 1 Ru (×3); O to 1 Ru (×2)", 0.0], ["Ru to 4 Ru; C to 1 Ru (×3); H to 1 Ru (×2); O to 1 Ru (×4); C to 2 Ru (×2)", 0.18], ["Ru to 5 Ru; C to 1 Ru (×3); O to 1 Ru (×2)", 0.22], ["Ru to 5 Ru; C to 2 Ru; O to 1 Ru; C to 1 Ru (×3)", 0.26]], "structure_Å": "Ru1 0.00 0.00 0.80; C2 -5.35 -3.54 2.47; H3 -5.13 -4.62 2.36; H4 -5.54 -3.33 3.54; H5 -6.26 -3.30 1.91; C6 -4.19 -2.68 2.01; O7 -4.46 -1.36 1.98; C8 -2.85 -3.19 2.24; H9 -2.77 -4.14 2.77; C10 -1.63 -2.51 2.01; C11 -0.34 -3.09 2.51; H12 0.02 -2.46 3.34; H13 -0.46 -4.12 2.86; H14 0.43 -3.05 1.72; O15 -1.60 -1.31 1.48; C16 1.68 -0.58 1.73; O17 2.10 -0.92 2.79; C18 -0.36 1.40 1.99; O19 -0.61 2.25 2.75; Ru(s) -0.70 1.07 -1.53; Ru(s) 0.62 -1.39 -1.52; Ru(s) -2.03 -1.22 -0.63; Ru(s) 1.29 2.13 -0.14; Ru(s) 2.60 -0.25 -0.09; Ru(s) -3.25 -3.53 0.09; Ru(s) -4.59 -1.05 0.05"}, "doubts": ["Some of these results are doubtful; see the notes after them."], "notes_on_the_results": {"doubts": ["In DFT 1 of its 5 starts didn't stay whole, and the lowest of those became Ru(acac)(CO)* + CO*, so this minimum may be a high and short-lived one, whose energy is no guide to how strongly the face binds it."]}, "run_times": ["a search for a fragment's poses with the learned potential PET-MAD (119 atoms): 1,414 s on 16 vCPUs (AMD EPYC).", "relaxations with a learned potential, and not DFT (119 atoms): 40 s on one shared H100.", "rev-vdW-DF2 relaxation of a slab, 6 runs (100 to 119 atoms): 60 to 1,134 s each on 16 vCPUs (AMD EPYC, Intel Xeon).", "rev-vdW-DF2 single point on a slab, with a search for lower electronic states, 3 runs (100 to 119 atoms): 44 to 731 s each on 16 vCPUs (AMD EPYC).", "r²SCAN+rVV10 single point on a slab, with a search for lower electronic states, 2 runs (100 to 119 atoms): 226 to 323 s each on 16 vCPUs (AMD EPYC).", "optB88-vdW single point on a slab, with a search for lower electronic states, 2 runs (100 to 119 atoms): 54 to 101 s each on 16 vCPUs (AMD EPYC).", "RPBE single point on a slab, with a search for lower electronic states, 2 runs (100 to 119 atoms): 59 to 62 s each on 16 vCPUs (AMD EPYC, Intel Xeon).", "rev-vdW-DF2 force constants of an adsorbate by finite differences in the DFT code, 4 runs (119 atoms): 1,047 to 2,230 s each on 16 vCPUs (AMD EPYC, Intel Xeon)."]}